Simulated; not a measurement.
{"formula": "KEuS2", "space_group": "R-3m", "property": "band gap", "method": {"name": "HSE06, without phonons or spin–orbit coupling", "program": "dft", "known_error": "We have no test on trivalent europium, whose empty 4f level may set the gap, and in our tests on three chalcogenides of divalent europium, whose gaps start from 4f levels, HSE06 was 1 to 1.5 eV narrower than the measured gap."}, "notes": ["The least direct gap is taken within one spin.", "HSE06 with spin–orbit coupling isn't set up here for magnets.", "Spin–orbit coupling, which is left out, splits a partly filled f shell, and may change this gap markedly.", "Coordinates of k are in the reciprocal axes of the conventional cell.", "The remaining notes are on the crystal's structure and ground state.", "r²SCAN can make the volume of a compound of divalent Eu 5% too small. It also binds trivalent Eu too weakly, by about 0.6 eV for each Eu atom beyond its usual error, in our test against measurement."], "caution": "The crystal's structure or ground state is in some doubt; see the notes after the results.", "values": {"band_gap_eV": 1.06, "gap_type": "indirect", "valence_top_at": "Γ", "conduction_bottom_at": "zone-boundary point k = (0.5, 0, 0.5)", "least_direct_gap_eV": 1.53, "least_direct_gap_at": "zone-boundary point k = (0, 0, 1.5)", "band_gap_with_spin_orbit_eV": null}, "structure": {"cell": {"a": 4.16, "c": 21.511}, "sites": [["K", "3a", 0, 0, 0], ["Eu", "3b", 0, 0, 0.5], ["S", "6c", 0, 0, 0.2352]], "relaxed_in": "r²SCAN+rVV10", "starting_structure": "a measured one from the Crystallography Open Database"}, "ground_state": {"method": "r²SCAN+rVV10", "program": "dft", "energy_above_hull_meV_per_atom": 20, "band_gap_eV": 0.0, "magnetic_order": "ferromagnetic", "kind_of_order_is_decided_in_this_method": false}, "notes_on_the_results": {"notes": ["Both edges belong to the majority spin.", "The structure was relaxed as a metal's, since r²SCAN+rVV10 leaves it no gap.", "The remaining notes are on the crystal's structure and ground state.", "Its Eu has a moment of about 6 μB, which marks it as trivalent, or nearly so. The real trivalent ion has no moment in its ground state, since its orbital moment, which is left out here, cancels its spin. r²SCAN+rVV10 also puts its one empty majority-spin 4f level at or just above the Fermi level, which closes any real gap or makes it far too narrow.", "The magnetic order is undecided, since the lowest states are too close to rank with confidence.", "r²SCAN puts europium's filled 4f states too high, which often closes a gap, and then makes its magnetic order unreliable. In that functional the crystal's electrons nearly fill whole bands, so the real one may well be a semiconductor.", "r²SCAN+rVV10 can choose the wrong magnetic order in a metal."]}, "run_times": {"this_property": ["HSE06 single point with band energies (4 atoms, 196 k-points, bands at 3 k-points, spin-polarised): 34 s on 16 vCPUs (AMD EPYC)."]}}